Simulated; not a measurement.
{"formula": "Sc2TiPd9", "space_group": "P4/mmm", "property": "optical response and colour of a metal", "method": {"name": "r²SCAN", "program": "dft", "known_error": "In our tests on 21 metals, its reflectance near 633 nm missed the measured one by 4 percentage points in the median, but by 19 to 28 in copper, TiN and AuAl₂, and in an earlier test by 38 in VN."}, "notes": ["The spectrum is that of independent particles, without local fields or spin–orbit coupling. The free electrons' damping isn't calculated, but taken as 0.1 eV. The transitions between bands are smeared by 0.1 eV, and their lifetimes, which would smooth peaks and dips, are left out.", "A reflectance is a flat surface's at normal incidence, and the colour is that of its mirror reflection in daylight. They and ε are means over polarisations. The film is free-standing and has that mean ε, and the sunlight is AM1.5G. The sphere is far smaller than the wavelength, and a value for a range is a mean over photon energy.", "The lowest plasmon is taken as the first energy at which ε₁ rises through zero with an ε₂ under 2, or under 5 if that zero is sharp. The strongest peak of energy loss can lie far higher. Over 8 eV ε₁ often grazes zero, so the plasmon can be many eV wide, and another zero could have counted. Its energy hasn't been tested against measurement."], "structure": {"cell": {"a": 3.945, "c": 11.848}, "sites": [["Sc", "2g", 0, 0, 0.3328], ["Ti", "1a", 0, 0, 0], ["Pd", "1c", 0.5, 0.5, 0], ["Pd", "2e", 0, 0.5, 0.5], ["Pd", "2h", 0.5, 0.5, 0.3298], ["Pd", "4i", 0, 0.5, 0.1596]], "relaxed_in": "r²SCAN", "starting_structure": "a calculated one from the Alexandria database"}, "values": {"unscreened_plasma_energy_of_free_electrons_eV": 3.88, "polarisation_of_plasmon_and_onset": "none, as they are those of the mean ε", "lowest_plasmon_eV": 9.17, "interband_onset_eV": null, "reflectance_percent": {"450 nm": 62, "550 nm": 56, "633 nm": 59, "650 nm": 60}, "permittivity_at_633_nm": {"ε1": 6.5, "ε2": 34}, "interband_ε2": {"0.5 eV": 20, "0.75 eV": 6.9, "1 eV": 5.6, "1.25 eV": 15, "1.5 eV": 34, "2 eV": 32, "3 eV": 24, "5 eV": 6.8}, "colour_CIELAB": {"L*": 80, "a*": 3, "b*": -4, "C*": 5}, "sunlight_absorbed_by_an_opaque_piece_percent": 43, "daylight_through_a_10_nm_film_percent": 14, "width_of_hyperbolic_range_eV": 0.0, "absorption_of_a_small_sphere_in_water_um2_per_um3": {"400 to 700 nm": 8.4, "700 to 1350 nm": 2.2}, "mean_interband_ε2_from_800_to_2500_nm": 15}, "ground_state": {"method": "r²SCAN", "program": "dft", "energy_above_hull_meV_per_atom": 0, "magnetic_order": "none"}, "notes_on_the_results": {"notes": ["The mean ε₁ first rises through zero at 0.79 eV, but with an ε₂ of 8.7 that is too damped to count as a plasmon. The lowest zero that is sharp, or has little loss, is the plasmon at 9.17 eV.", "Up to 8 eV, the mean ε₂ of the transitions between bands has local peaks of 37 at 1.7 eV and 34 at 2.6 eV. It is already over 1 at 0.3 eV, the lowest energy that is looked at, so no onset is given. A clear window, in which it stays under 1 just above the plasmon, is looked for only where the plasmon lies under 5 eV.", "At 633 nm, depending on the polarisation, it reflects 60% across c and 58% along c, a contrast of 3 points by the unrounded values.", "Between 0.5 and 5 eV, a small sphere of it in water absorbs with its most prominent peak at 0.78 eV, where its cross-section for each volume is 8.7 μm² per μm³ and ε is −1.8 + 8.8i for the polarisation that absorbs most. By 5 eV that cross-section has risen further, to 78. The sphere's plasmon needs ε₁ near −3.5 and a small ε₂."]}, "run_times": {"this_property": ["r²SCAN single point with independent-particle optics (12 atoms, 324 k-points, 162-point k-mesh for the optics, 215 bands, k·p interpolation between the k-points): 3.2 min on 4 vCPUs (AMD EPYC)."]}}